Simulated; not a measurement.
{"formula": "CuZnP2O7", "space_group": "C2", "property": "relaxed structure and formation energy", "method": {"name": "r²SCAN", "program": "dft", "known_error": "On oxides and halides in our tests, it missed measured formation enthalpies by 0.07 eV per atom and volumes by 1% on average. Its competing phases and elements may have used any of our builds. Put on one zero, their energies agreed within 0.13 meV per atom in nine of ten, but about one magnetic run in fifty ended in another state."}, "notes": ["The hull is built from a list of measured and predicted phases of these elements, in the same method. Most of those were relaxed by a learned potential and then loosely by DFT, which in a few left the potential's cell as it was.", "In our tests the cohesive energies of 22 transition metals missed by 0.4 eV per atom on average, and a compound carries its elements' errors in proportion.", "A label such as O1 counts that element's sites, in the structure's order.", "The formation energy is relative to fcc Cu, hcp Zn, black P (measured enthalpies usually start from red P or else from white P, which lies higher) and O₂ molecules.", "The relaxed crystal is itself among the listed phases, one from the Materials Project.", "Its gap is called direct or indirect in the zone of the magnetic cell, which is twice as large as the crystal's primitive cell and folds its bands.", "r²SCAN can choose the wrong magnetic order, or give one to a crystal that really has none."], "caution": "Some of these results are doubtful; see the notes after them.", "values": {"formation_energy_eV_per_atom": -1.985, "energy_above_hull_meV_per_atom": 15, "cohesive_energy_eV_per_atom": 4.9, "band_gap_eV": 1.43, "gap_is_direct": false, "least_direct_gap_eV": 1.5, "density_g_per_cm3": 4.22, "volume_Å3_per_atom": 10.84, "magnetic_order": "antiferromagnetic", "kind_of_order_is_decided_in_this_method": true, "net_moment_μB_per_formula_unit": 0.0, "dimensions_of_bonding": 3, "is_polar": true, "nearest_neighbours_Å": {"P–O": 1.51, "Cu–O": 1.96, "Zn–O": 1.96}, "neighbours": {"Cu": "6 O (2 at 1.96, 2 at 2.01 and 2 at 2.50 Å)", "Zn": "6 O (2 at 1.96, 2 at 2.03 and 2 at 2.42 Å)", "P": "4 O at 1.51 to 1.58 Å", "O1": "2 P at 1.58 Å (172° apart)", "O2": "1 P at 1.54 Å, 1 Cu at 2.01 Å and 1 Zn at 2.03 Å", "O3": "1 P at 1.53 Å, 1 Cu at 1.96 Å (P–O–Cu 132°) and 1 Zn at 2.42 Å", "O4": "1 P at 1.51 Å, 1 Zn at 1.96 Å (P–O–Zn 137°) and 1 Cu at 2.50 Å"}, "shortest_distances_of_other_pairs_Å": {"Cu–Zn": 3.11}, "lowest_mixture_of_other_formulas": [{"formula": "Cu2P2O7", "space_group": "C2/c", "share_of_atoms": 0.5, "formation_energy_eV_per_atom": -1.811, "structure_is_from": "the Materials Project"}, {"formula": "Zn2P2O7", "space_group": "Pbcm", "share_of_atoms": 0.5, "formation_energy_eV_per_atom": -2.188, "structure_is_from": "the Materials Project"}], "energy_above_that_mixture_meV_per_atom": 14}, "structure": {"cell": {"a": 6.716, "b": 8.197, "c": 4.542, "beta": 107.5}, "sites": [["Cu", "2a", 0, 0, 0], ["Zn", "2a", 0, 0.6211, 0], ["P", "4c", 0.2077, 0.3075, 0.4075], ["O", "2b", 0, 0.2934, 0.5], ["O", "4c", 0.1181, 0.8123, 0.2824], ["O", "4c", 0.2175, 0.1541, 0.2217], ["O", "4c", 0.207, 0.4616, 0.227]], "relaxed_in": "r²SCAN", "before_relaxation": {"source": "a calculated one from the Materials Project", "space_group": "C2", "cell": {"a": 6.886, "b": 8.274, "c": 4.615, "beta": 108.43}, "sites": [["Cu", "2a", 0, 0, 0], ["Zn", "2a", 0, 0.6198, 0], ["P", "4c", 0.2033, 0.3175, 0.4084], ["O", "2b", 0, 0.342, 0.5], ["O", "4c", 0.1218, 0.8123, 0.2813], ["O", "4c", 0.1984, 0.1595, 0.2356], ["O", "4c", 0.2191, 0.4653, 0.2199]]}}, "notes_on_the_results": {"notes": ["DFT reaches this structure both by itself and after a learned potential has taken the relaxation's first steps. No distortion of lower symmetry was looked for, except any that an order of spins or orbitals brings, so the crystal may be unstable against one.", "In a separate calculation of its elastic constants at 0 K, a strain lowered the structure's energy, so it came out mechanically unstable. These values are for it undistorted.", "Through its 6 O, Cu shares edges with 3 Zn, and corners with 6 P. Through its 6 O, Zn shares edges with 3 Cu, and corners with 6 P. Through its 4 O, P shares corners with 3 Cu, 3 Zn and 1 P (P–O–P 172°).", "The crystal lies 15 meV per atom above another structure of this formula, one from the Materials Project in space group P-1. That structure has a formation energy of −2.001 eV per atom and 10.8 Å³ per atom, and is listed with 22 atoms in its primitive cell. On its own mesh of k-points, that structure's gap is 1.6 eV in r²SCAN (a full calculation may find another magnetic order, and a gap that differs by about 1 eV).", "The Zn₂P₂O₇ in the mixture lies 3 meV per atom below a measured form, which is in space group C2/c (COD 2310787).", "Without a U, the gap in r²SCAN of a compound with moments on an open d shell can be several times too narrow."]}, "run_times": {"relaxation_and_ground_state": ["r²SCAN single point, 6 runs: from 7 s (11 atoms, 64 k-points, spin-polarised, light settings) to 25 s (22 atoms, 30 k-points, spin-polarised, light settings) on 4 vCPUs, summing to 96 s.", "r²SCAN single point, 5 runs (spin-polarised): from 4 s (11 atoms, 80 k-points) to 20 s (11 atoms, 324 k-points) on 16 vCPUs (AMD EPYC), summing to 60 s.", "r²SCAN single point (22 atoms, 32 k-points, spin-polarised, light settings): 3 s on one H100 GPU.", "r²SCAN relaxation (11 atoms, 80 k-points, spin-polarised, 7 steps): 4 s on one H100 GPU.", "r²SCAN relaxation (11 atoms, 48 k-points, spin-polarised, 7 steps): 14 s on 4 vCPUs (AMD EPYC 9R45).", "r²SCAN single point with band energies, 2 runs (22 atoms, 162 k-points, spin-polarised): 37 s (bands at 51 k-points) and 72 s (bands at 110 k-points) on 16 vCPUs (AMD EPYC).", "Together these used 52 vCPU-minutes and 7 s of an H100."]}}